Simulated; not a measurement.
{"formula": "Zr6PtSn", "space_group": "Pm-3", "property": "orbital make-up of the electronic states", "method": {"name": "r²SCAN, with Löwdin's projections of the states", "program": "our DFT code", "known_error": "In our tests on 61 crystals, our DFT code and VASP agreed within 0.05 eV on a centre and 1 point on a share nine times in ten, but another choice of orbitals often changes a share by 10 to 60% of itself, and typically moves a centre by 0.1 eV, or by 0.3 for an early metal's d and 0.7 for a metal's p."}, "notes": ["Our DFT code projects the states on free atoms' orbitals, made orthogonal by Löwdin's method, and our own script averages over energy, so counts and shares are approximate.", "A shell's centre is the mean energy of the middle 80% of its filled states, over all its element's atoms, and its marks are the means around their 10% and 90% points. Its count includes its share of the bonds, so a formally empty shell has one too.", "Energies are from the Fermi level, and states are counted down to −12 eV, or −17 for Zr 4d, Sn 5s and Sn 5p. A shell may have gaps between its marks, so its centre is a mean and needn't be a level. Weight in a distant band can pull a mark far out, and the centre too.", "Densities of states are of both spins, and are converged to about 5%, except beside narrow peaks and in dips. Those at the Fermi level are averaged over about 0.1 eV, so beside a steep edge they take in its tail.", "The rest of the states lies in shells that aren't named, such as most elements' outer s, or in no orbital, as between the atoms. Most metals' empty p shells aren't projected on, so their neighbours' counts and shares take in part of that weight.", "These states are calculated without spin–orbit coupling, which would split Pt 5d and Sn 5p."], "values": {"filled_shells": {"Zr 4d": {"electrons_per_atom": 3.1, "centre_eV": -1.4, "lower_mark_eV": -3.8, "upper_mark_eV": -0.2}, "Pt 5d": {"electrons_per_atom": 8.8, "centre_eV": -3.45, "lower_mark_eV": -3.9, "upper_mark_eV": -2.2}, "Sn 5s": {"electrons_per_atom": 1.3, "centre_eV": -8.17, "lower_mark_eV": -8.5, "upper_mark_eV": -5.9}, "Sn 5p": {"electrons_per_atom": 3.0, "centre_eV": -2.93, "lower_mark_eV": -4.1, "upper_mark_eV": -1.2}}, "states_at_the_fermi_level_per_eV_per_atom": 1.08, "mean_states_per_eV_per_atom_in_ranges_from_the_fermi_level": {"−1.5 to 0 eV": 1.21, "−0.3 to 0 eV": 1.25, "0 to 0.3 eV": 0.58, "0 to 1.5 eV": 0.9}, "shares_at_the_fermi_level_percent": {"Zr 4d": 84, "Pt 5d": 2, "Sn 5p": 2, "the rest": 12}, "states_at_the_fermi_level_per_eV_per_atom_of_its_element": {"Zr 4d": 1.21, "Pt 5d": 0.18, "Sn 5s": 0.039, "Sn 5p": 0.16}}, "structure": {"cell": {"a": 5.527}, "sites": [["Zr", "6f", 0.2418, 0, 0.5], ["Pt", "1a", 0, 0, 0], ["Sn", "1b", 0.5, 0.5, 0.5]], "relaxed_in": "r²SCAN", "starting_structure": "a calculated one from the Alexandria database"}, "ground_state": {"method": "r²SCAN", "program": "our DFT code", "energy_above_hull_meV_per_atom": 22, "magnetic_order": "none"}, "notes_on_the_results": {"notes": ["Within 1.5 eV of the Fermi level the density of states, per eV and atom and averaged over about 0.1 eV, is highest (1.59) at +0.95 eV. It stays above half of that from +0.73 to +1.38 eV. Within 1.5 eV of the Fermi level it is lowest (0.42) at +0.25 eV."]}, "run_times": {"this_property": ["Our DFT code, r²SCAN single point with density of states (8 atoms, 7×7×7 k-mesh, 12×12×12 k-mesh for the density of states): 38 s on 4 vCPUs (AMD EPYC)."]}}